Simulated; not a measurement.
{"formula": "BaMg(SeO4)2", "space_group": "R-3", "property": "refractive index and optical absorption", "method": {"name": "r²SCAN by independent particles, moved to HSE06's gap, without excitons, local fields, phonons or spin–orbit coupling", "program": "dft", "known_error": "In our tests on 54 crystals with direct gaps over 1.2 eV, it missed the refractive index measured below the gap by 3% on average, while Abbe numbers were about a quarter too high, and absorption near the edge was often only half the measured."}, "notes": ["The remaining notes are on the crystal's structure and ground state.", "The gap in r²SCAN is typically 20 to 30% too narrow, by our tests."], "structure": {"cell": {"a": 5.044, "c": 22.519}, "sites": [["Ba", "3a", 0, 0, 0], ["Mg", "3b", 0, 0, 0.5], ["Se", "6c", 0, 0, 0.2417], ["O", "6c", 0, 0, 0.3151], ["O", "18f", 0.0129, 0.3612, 0.8882]], "relaxed_in": "r²SCAN", "starting_structure": "a calculated one from the Alexandria database"}, "values": {"refractive_index_at_long_wavelengths": 1.73, "electronic_permittivity": 3.01, "refractive_index_at_589_nm": 1.75, "refractive_index_at_589_nm_by_polarisation": {"across c": 1.77, "along c": 1.72}, "birefringence_at_long_wavelengths": 0.048, "birefringence_at_589_nm": 0.051, "abbe_number": 57, "onset_of_direct_absorption_at_1_per_μm_eV": 6.4, "onset_above_band_gap_eV": 0.46, "onset_of_direct_absorption_at_10_per_μm_eV": 6.82, "direct_absorption_at_589_nm_per_μm": 0, "efficiency_of_an_ideal_solar_cell_0.5_μm_thick_by_direct_absorption_percent": 0.0}, "ground_state": {"method": "r²SCAN", "program": "dft", "energy_above_hull_meV_per_atom": 18, "magnetic_order": "none"}, "notes_on_the_results": {"notes": ["Every transition is moved up by 1.30 eV, which makes the least direct gap 5.97 eV, as in HSE06. The band gap in HSE06 is 5.93 eV, and without phonons nothing is absorbed between the two.", "The transition across r²SCAN's least direct gap, at Γ, is weak: its Kane energy 2|p|²/m is 0.19 eV, as a mean over polarisations (0.28 across c and 0.00 along c). That is summed over the 2 transitions within about 0.03 eV of the lowest. The first transition at that point whose mean Kane energy is 1 eV or more lies 0.42 eV higher.", "Direct absorption that is under 1 per μm, but can still matter in a thick piece, begins at the least direct gap of 5.97 eV.", "The polarisations' onsets lie close together: their spread, from where one reaches 1 per μm to where all do, is 0.05 eV.", "Up to 13 eV, the mean ε₂, smoothed, has 5 peaks, of which the lowest in energy and the most prominent are 1.7 at 7.6 eV, 4.1 at 8.7 eV, 3.1 at 9.9 eV and 4.7 at 12.5 eV.", "The onsets share the error of HSE06's gap. In our tests on crystals other than halides to which it gave 4 to 6 eV, HSE06 missed 14 measured band gaps by 0.4 eV on average, nearly always too narrow, and 28 edges of absorption by as much, either way."]}, "run_times": {"this_property": ["HSE06 single point (12 atoms, 32 k-points): 9 s on 16 vCPUs (AMD EPYC).", "r²SCAN single point with independent-particle optics, 2 runs (12 atoms, 108 k-points): 14 s (1 k-point for the optics, 29 empty bands) and 5.2 min (42 empty bands) on 4 vCPUs (AMD EPYC).", "Together these used 24 vCPU-minutes."]}}